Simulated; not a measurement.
{"formula": "La4Ni2Au5", "space_group": "P2/m", "property": "Bader charges", "method": {"name": "r²SCAN, with Bader's analysis of the density", "program": "our DFT code", "known_error": "In our tests on over 100 crystals, our DFT code's and VASP's mean charges of an element differed by 0.01 e in the median, and by about 0.3 e at most, in perchlorates, where our DFT code's match a calculation with all the electrons."}, "notes": ["Sites are numbered by element in the order of the structure's list, and are given only where an element's atoms differ by 0.05 e or more.", "A Bader charge is not an oxidation state: in a salt it's usually smaller, and in an alloy it also counts how the atoms share the space.", "Our own script averages the atoms' charges, and gives any maximum of the density on a bond between two like atoms of a non-metal or metalloid to those atoms.", "Electrons between the atoms, as in an electride, count as an atom's unless the density has a maximum there.", "The values leave out spin–orbit coupling."], "values": {"mean_charges_e": {"La": 1.55, "Ni": -0.65, "Au": -0.98}, "charges_of_unlike_sites_e": {"Au1": -0.77, "Au2": -1.05, "Au3": -1.02}, "mean_basin_volumes_Å3": {"La": 21.8, "Ni": 17.7, "Au": 27.5}}, "structure": {"cell": {"a": 7.307, "b": 3.98, "c": 8.939, "beta": 90.41}, "sites": [["La", "2m", 0.2565, 0, 0.61], ["La", "2m", 0.2871, 0, 0.1461], ["Ni", "2n", 0.4494, 0.5, 0.3746], ["Au", "1b", 0, 0.5, 0], ["Au", "2n", 0.0884, 0.5, 0.3575], ["Au", "2n", 0.3607, 0.5, 0.8732]], "relaxed_in": "r²SCAN", "starting_structure": "a calculated one from the Alexandria database"}, "ground_state": {"method": "r²SCAN", "program": "our DFT code", "energy_above_hull_meV_per_atom": 53, "magnetic_order": "none"}, "run_times": {"this_property": ["Our DFT code, r²SCAN single point with Bader charges (11 atoms, 336 k-points): 27 s on 16 vCPUs (AMD EPYC)."]}}